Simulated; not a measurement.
{"series": "Exchange of X in ScX3 with H2O, in the gas", "what_changes": "the ligand X", "about": "These values are gathered from the members' own records, and the series may have further members that aren't given here. A pair of members is compared in the methods that have both. The methods disagree on it if two put it in opposite orders, each by more than any stated margin, and it's otherwise too close to tell if one is within that margin. Signs are counted likewise. A percentage is null where the mean size is within the margin. Agreement between methods doesn't show that they're right.", "quantities": [{"quantity": "the reaction's enthalpy at 298 K, in kJ/mol", "methods_and_checks": ["Single points, in Gaussian bases, on PBE0-D3(BJ) structures, with shared vibrational and spin–orbit terms. CCSD(T) is in a triple-zeta basis, with MP2's correction to quadruple zeta. A member may never have been made. The check that follows covers only the members that are marked as within it. On 30 measured exchange enthalpies (nearly all the mean, per ligand, of replacing all of a centre's halides, methyls or hydrides with HF or water), ωB97M-V is off by a mean of 5 kJ/mol (11%), and passes the marks that were set beforehand."], "members": [{"member": "ScCp3 (X = Cp)", "ωB97M-V": -35.0, "PBE0-D3(BJ)": -31.6, "r²SCAN-D4": -37.8, "ωB97M(2)": -30.8, "CCSD(T)": -34.2}, {"member": "Sc(MeCp)3 (X = MeCp, methylcyclopentadienyl)", "ωB97M-V": -42.4, "PBE0-D3(BJ)": -38.5, "r²SCAN-D4": -47.6, "ωB97M(2)": -38.1, "CCSD(T)": -40.9}, {"member": "ScH3 (X = H)", "ωB97M-V": -188.7, "PBE0-D3(BJ)": -185.7, "r²SCAN-D4": -198.4, "ωB97M(2)": -197.9, "CCSD(T)": -198.7}, {"member": "ScMe3 (X = Me)", "ωB97M-V": -198.1, "PBE0-D3(BJ)": -192.0, "r²SCAN-D4": -198.9, "ωB97M(2)": -205.2, "CCSD(T)": -203.6}, {"member": "ScEt3 (X = Et)", "ωB97M-V": -197.1, "PBE0-D3(BJ)": -191.6, "r²SCAN-D4": -197.7, "ωB97M(2)": -201.4, "CCSD(T)": -196.9}, {"member": "ScF3 (X = F)", "ωB97M-V": 50.4, "PBE0-D3(BJ)": 51.0, "r²SCAN-D4": 54.8, "ωB97M(2)": 49.9, "CCSD(T)": 44.7}, {"member": "ScCl3 (X = Cl)", "ωB97M-V": 22.7, "PBE0-D3(BJ)": 29.3, "r²SCAN-D4": 27.6, "ωB97M(2)": 22.4, "CCSD(T)": 21.8}, {"member": "ScBr3 (X = Br)", "ωB97M-V": 20.5, "PBE0-D3(BJ)": 30.1, "r²SCAN-D4": 27.4, "ωB97M(2)": 25.2, "CCSD(T)": 22.9}, {"member": "Sc(NMe2)3 (X = NMe2, dimethylamido)", "note": "In PBE0-D3(BJ), Sc(NMe2)2(OH) keeps 1 stray imaginary mode, of up to 58i cm⁻¹, which pushing the atoms that way didn't remove.", "ωB97M-V": -75.5, "PBE0-D3(BJ)": -68.6, "r²SCAN-D4": -71.7, "ωB97M(2)": -75.0, "CCSD(T)": -70.2}, {"member": "Sc(NEtMe)3 (X = NEtMe, ethylmethylamido)", "ωB97M-V": -72.4, "PBE0-D3(BJ)": -66.0, "r²SCAN-D4": -70.7, "ωB97M(2)": -70.3, "CCSD(T)": -63.2}, {"member": "Sc(OMe)3 (X = OMe, methoxo)", "ωB97M-V": 6.0, "PBE0-D3(BJ)": 9.0, "r²SCAN-D4": 9.2, "ωB97M(2)": 7.8, "CCSD(T)": 9.3}, {"member": "Sc(OEt)3 (X = OEt, ethoxo)", "ωB97M-V": 6.8, "PBE0-D3(BJ)": 10.1, "r²SCAN-D4": 9.9, "ωB97M(2)": 9.0, "CCSD(T)": 11.4}, {"member": "Sc(OiPr)3 (X = OiPr, isopropoxo)", "ωB97M-V": 7.2, "PBE0-D3(BJ)": 10.3, "r²SCAN-D4": 9.7, "ωB97M(2)": 10.1, "CCSD(T)": 13.0}, {"member": "Sc(OtBu)3 (X = OtBu, tert-butoxo)", "ωB97M-V": 8.6, "PBE0-D3(BJ)": 11.4, "r²SCAN-D4": 10.4, "ωB97M(2)": 12.0, "CCSD(T)": 15.3}, {"member": "Sc(acac)3 (X = acac, acetylacetonato)", "ωB97M-V": 85.7, "PBE0-D3(BJ)": 78.1, "r²SCAN-D4": 79.3, "ωB97M(2)": 88.5}, {"member": "Sc(hfac)3 (X = hfac, hexafluoroacetylacetonato)", "ωB97M-V": 98.7, "PBE0-D3(BJ)": 92.1, "r²SCAN-D4": 94.2, "ωB97M(2)": 101.8}, {"member": "Sc(Me-amd)3 (X = Me-amd, N,N'-dimethylacetamidinato)", "ωB97M-V": 14.9, "PBE0-D3(BJ)": 14.8, "r²SCAN-D4": 12.4, "ωB97M(2)": 18.6}, {"member": "Sc(iPr-amd)3 (X = iPr-amd, N,N'-diisopropylacetamidinato)", "ωB97M-V": 35.1, "PBE0-D3(BJ)": 28.2, "r²SCAN-D4": 19.8, "ωB97M(2)": 33.7}, {"member": "Sc(dmap)3 (X = dmap, 1-dimethylamino-2-propoxo)", "ωB97M-V": 14.6, "PBE0-D3(BJ)": 10.4, "r²SCAN-D4": 9.6, "ωB97M(2)": 12.9}], "agreement": {"margin": 4.0, "all methods": {"on_each_member's_sign": {"agree": 19, "disagree": 0}, "on_each_pair's_order": {"agree": 148, "disagree": 2, "too_close_to_tell": 21}}, "PBE0-D3(BJ) against ωB97M-V": {"on_each_member's_sign": {"agree": 19, "disagree": 0}, "on_each_pair's_order": {"agree": 154, "disagree": 0, "too_close_to_tell": 17}, "mean_difference": 2.04, "mean_absolute_difference_as_percent_of_the_mean_size": 7.6, "mean_absolute_difference_in_changes_between_members_as_percent_of_their_mean_size": 5.8}, "r²SCAN-D4 against ωB97M-V": {"on_each_member's_sign": {"agree": 19, "disagree": 0}, "on_each_pair's_order": {"agree": 149, "disagree": 2, "too_close_to_tell": 20}, "mean_difference": -1.08, "mean_absolute_difference_as_percent_of_the_mean_size": 7.2, "mean_absolute_difference_in_changes_between_members_as_percent_of_their_mean_size": 6.7}, "ωB97M(2) against ωB97M-V": {"on_each_member's_sign": {"agree": 19, "disagree": 0}, "on_each_pair's_order": {"agree": 156, "disagree": 0, "too_close_to_tell": 15}, "mean_difference": 0.589, "mean_absolute_difference_as_percent_of_the_mean_size": 5.1, "mean_absolute_difference_in_changes_between_members_as_percent_of_their_mean_size": 4.4}, "CCSD(T) against ωB97M-V": {"on_each_member's_sign": {"agree": 14, "disagree": 0}, "on_each_pair's_order": {"agree": 81, "disagree": 0, "too_close_to_tell": 10}, "mean_difference": 1.26, "mean_absolute_difference_as_percent_of_the_mean_size": 6.6, "mean_absolute_difference_in_changes_between_members_as_percent_of_their_mean_size": 6.4}}}, {"quantity": "the saddle point's enthalpy over the separate reactants at 298 K, in kJ/mol", "methods_and_checks": ["Single points, in Gaussian bases, on PBE0-D3(BJ) structures, with shared vibrational and spin–orbit terms. CCSD(T) is in a triple-zeta basis, with MP2's correction to quadruple zeta. A member may never have been made. The check that follows covers only the members that are marked as within it. A check on 9 measured activation energies (of β-hydride elimination from alkyls of B, Al and Ga, and of the decay of SiH4, Si2H6 and GeH4) missed its marks, as only 5 gave a saddle in PBE0. With ωB97M-V added for such saddles, 9 of the same cases give one, and ωB97M-V is off by a mean of 10 kJ/mol (6.3%), and most on Si2H6, whose saddle lies under its products. Its changes between like molecules are 83% off, and too few are clear for a verdict. Any complex of the two reactants isn't calculated here. Where a Lewis acid meets a base such as NH3 or H2O, the barrier from their complex can be higher by 100 kJ/mol or more."], "members": [{"member": "ScCp3 (X = Cp)", "note": "The saddle lies below the separate reactants, which first bind to each other.", "ωB97M-V": -17.8, "PBE0-D3(BJ)": -25.9, "r²SCAN-D4": -36.2, "ωB97M(2)": -14.2, "CCSD(T)": -15.9}, {"member": "Sc(MeCp)3 (X = MeCp, methylcyclopentadienyl)", "note": "The saddle lies below the separate reactants, which first bind to each other.", "ωB97M-V": -16.7, "PBE0-D3(BJ)": -27.2, "r²SCAN-D4": -42.3, "ωB97M(2)": -15.2}, {"member": "ScH3 (X = H)", "note": "The saddle lies below the separate reactants, which first bind to each other.", "ωB97M-V": -102.1, "PBE0-D3(BJ)": -113.2, "r²SCAN-D4": -124.0, "ωB97M(2)": -107.0, "CCSD(T)": -109.9}, {"member": "ScMe3 (X = Me)", "note": "The saddle lies below the separate reactants, which first bind to each other.", "ωB97M-V": -90.4, "PBE0-D3(BJ)": -98.0, "r²SCAN-D4": -105.8, "ωB97M(2)": -94.0, "CCSD(T)": -97.8}, {"member": "ScEt3 (X = Et)", "note": "The saddle lies below the separate reactants, which first bind to each other.", "ωB97M-V": -75.0, "PBE0-D3(BJ)": -81.2, "r²SCAN-D4": -84.7, "ωB97M(2)": -77.0, "CCSD(T)": -78.4}, {"member": "ScCl3 (X = Cl)", "note": "PBE0-D3(BJ) gave no saddle here that could be followed down to both sides, so for this barrier the structures and vibrations of the saddle and the reactants are ωB97M-V's. The saddle lies below the separate reactants, which first bind to each other. In enthalpy the saddle lies below the separate products, so parting those takes more than this barrier. ", "ωB97M-V": -28.7, "PBE0-D3(BJ)": -28.0, "r²SCAN-D4": -34.0, "ωB97M(2)": -31.7, "CCSD(T)": -35.9}, {"member": "ScBr3 (X = Br)", "note": "The saddle lies below the separate reactants, which first bind to each other. In enthalpy the saddle lies below the separate products, so parting those takes more than this barrier.", "ωB97M-V": -26.6, "PBE0-D3(BJ)": -19.6, "r²SCAN-D4": -24.7, "ωB97M(2)": -25.7, "CCSD(T)": -32.0}, {"member": "Sc(NMe2)3 (X = NMe2, dimethylamido)", "note": "PBE0-D3(BJ) gave no saddle here that could be followed down to both sides, so for this barrier the structures and vibrations of the saddle and the reactants are ωB97M-V's. The saddle lies below the separate reactants, which first bind to each other. In enthalpy the saddle lies below the separate products, so parting those takes more than this barrier. In PBE0-D3(BJ), Sc(NMe2)2(OH) keeps 1 stray imaginary mode, of up to 58i cm⁻¹, which pushing the atoms that way didn't remove.", "ωB97M-V": -85.9, "PBE0-D3(BJ)": -89.2, "r²SCAN-D4": -92.3, "ωB97M(2)": -87.7, "CCSD(T)": -90.8}, {"member": "Sc(NEtMe)3 (X = NEtMe, ethylmethylamido)", "note": "PBE0-D3(BJ) gave no saddle here that could be followed down to both sides, so for this barrier the structures and vibrations of the saddle and the reactants are ωB97M-V's. The saddle lies below the separate reactants, which first bind to each other. In enthalpy the saddle lies below the separate products, so parting those takes more than this barrier.", "ωB97M-V": -89.3, "PBE0-D3(BJ)": -91.4, "r²SCAN-D4": -94.2, "ωB97M(2)": -88.8, "CCSD(T)": -90.2}, {"member": "Sc(OMe)3 (X = OMe, methoxo)", "note": "The saddle lies below the separate reactants, which first bind to each other. In enthalpy the saddle lies below the separate products, so parting those takes more than this barrier.", "ωB97M-V": -67.5, "PBE0-D3(BJ)": -71.8, "r²SCAN-D4": -75.8, "ωB97M(2)": -68.5, "CCSD(T)": -73.5}, {"member": "Sc(OEt)3 (X = OEt, ethoxo)", "note": "The saddle lies below the separate reactants, which first bind to each other. In enthalpy the saddle lies below the separate products, so parting those takes more than this barrier.", "ωB97M-V": -70.3, "PBE0-D3(BJ)": -74.6, "r²SCAN-D4": -77.8, "ωB97M(2)": -70.7, "CCSD(T)": -75.4}, {"member": "Sc(OiPr)3 (X = OiPr, isopropoxo)", "note": "The saddle lies below the separate reactants, which first bind to each other. In enthalpy the saddle lies below the separate products, so parting those takes more than this barrier.", "ωB97M-V": -74.3, "PBE0-D3(BJ)": -78.4, "r²SCAN-D4": -81.2, "ωB97M(2)": -73.7, "CCSD(T)": -78.4}, {"member": "Sc(OtBu)3 (X = OtBu, tert-butoxo)", "note": "The saddle lies below the separate reactants, which first bind to each other. In enthalpy the saddle lies below the separate products, so parting those takes more than this barrier.", "ωB97M-V": -75.7, "PBE0-D3(BJ)": -79.4, "r²SCAN-D4": -82.0, "ωB97M(2)": -74.5}, {"member": "Sc(iPr-amd)3 (X = iPr-amd, N,N'-diisopropylacetamidinato)", "note": "PBE0-D3(BJ) gave no saddle here that could be followed down to both sides, so for this barrier the structures and vibrations of the saddle and the reactants are ωB97M-V's. The saddle lies below the separate reactants, which first bind to each other. In enthalpy the saddle lies below the separate products, so parting those takes more than this barrier.", "ωB97M-V": -15.3, "PBE0-D3(BJ)": -15.8, "r²SCAN-D4": -27.1, "ωB97M(2)": -13.0}, {"member": "Sc(dmap)3 (X = dmap, 1-dimethylamino-2-propoxo)", "note": "The saddle lies below the separate reactants, which first bind to each other. In enthalpy the saddle lies below the separate products, so parting those takes more than this barrier.", "ωB97M-V": -23.7, "PBE0-D3(BJ)": -19.8, "r²SCAN-D4": -25.9, "ωB97M(2)": -21.0}], "agreement": {"margin": 4.0, "all methods": {"on_each_member's_sign": {"agree": 15, "disagree": 0}, "on_each_pair's_order": {"agree": 83, "disagree": 5, "too_close_to_tell": 17}}, "PBE0-D3(BJ) against ωB97M-V": {"on_each_member's_sign": {"agree": 15, "disagree": 0}, "on_each_pair's_order": {"agree": 85, "disagree": 4, "too_close_to_tell": 16}, "mean_difference": -3.61, "mean_absolute_difference_as_percent_of_the_mean_size": 9.0, "mean_absolute_difference_in_changes_between_members_as_percent_of_their_mean_size": 15.8}, "r²SCAN-D4 against ωB97M-V": {"on_each_member's_sign": {"agree": 15, "disagree": 0}, "on_each_pair's_order": {"agree": 85, "disagree": 5, "too_close_to_tell": 15}, "mean_difference": -9.91, "mean_absolute_difference_as_percent_of_the_mean_size": 17.7, "mean_absolute_difference_in_changes_between_members_as_percent_of_their_mean_size": 23.3}, "ωB97M(2) against ωB97M-V": {"on_each_member's_sign": {"agree": 15, "disagree": 0}, "on_each_pair's_order": {"agree": 92, "disagree": 0, "too_close_to_tell": 13}, "mean_difference": -0.227, "mean_absolute_difference_as_percent_of_the_mean_size": 3.5, "mean_absolute_difference_in_changes_between_members_as_percent_of_their_mean_size": 8.0}, "CCSD(T) against ωB97M-V": {"on_each_member's_sign": {"agree": 11, "disagree": 0}, "on_each_pair's_order": {"agree": 48, "disagree": 0, "too_close_to_tell": 7}, "mean_difference": -4.57, "mean_absolute_difference_as_percent_of_the_mean_size": 7.4, "mean_absolute_difference_in_changes_between_members_as_percent_of_their_mean_size": 10.0}}}]}